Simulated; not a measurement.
{"what": "The least recoil energy that knocks S off a surface, as in sputtering and in the ion step of plasma atomic layer etching", "surface": "a rearranged form of bare monoclinic HfO₂(001), then modified (O replaced by S: 12 in the cell, or 11.4 per nm²)", "kick": "It's given to the S atom, along the outward normal.", "series": "Other records change the material, its ending, the modifier, its coverage, the kicked atoms or the angle.", "method": "Born–Oppenheimer molecular dynamics in plane-wave PAW DFT, with r²SCAN in VASP, a cutoff of 400 eV and no dipole correction. It has Γ alone, Gaussian smearing of 0.08 eV, whose free energy it follows, and the PAW files Hf_pv, O and S.", "search": "The kicked atoms are given one common velocity, and the rest start still, at 0 K. Velocity Verlet moves them on VASP's forces, with no thermostat and a time step that keeps each move under about 0.1 Å. As bonds stretch, the electrons are solved again from spin-polarised starts, and a lower state is taken. A trial near the threshold then goes back to about where that state became the lower. The energy that it still gains is added to the outward motion of the kicked atoms and their ligands. A trial ends once the leading atom has turned back, or has come clear, with whatever it carries, by 2.5 Å more than the covalent radii's sum and at least 4 Å, or by 0.8 Å less once it's over the whole slab and pulled by under 0.2 eV/Å. One that does neither in 1.6 ps or 700 steps, or that nears the slab's next image, counts as not leaving. One that is clear counts as leaving if it has energy to spare. That is its kinetic energy along the normal, less the binding that remains and the numerical drift of the total energy, of which a hot molecule, or one with atoms that weren't kicked, is charged only its rise's share. The binding comes from the slab and the fragment calculated apart, each neutral and as it stands. Kicks are tried until one that takes it off and one that doesn't lie within 6%. That assumes that a stronger kick never does less, which can fail where the atom runs into others or can take them with it. Where that seemed likely, a weaker kick was tried too.", "limits": "This is one site and one direction, and counts only the first flight. What leaves is taken to be neutral, and the electrons stay in their lowest state that was found. Their total spin is free to change, which a real flight may be too quick for, and would then cost more. There are no vibrations, which would spread the threshold, and no spin–orbit coupling, which would lower it for a heavy open-shell atom. It isn't the ion energy at which sputtering begins, since an ion passes on only part of its energy, and that has to be turned outwards.", "check_against_measurements": "Three thresholds in r²SCAN were checked against electron-beam damage. A threshold's largest part is the energy to free an atom, which was checked by 24 elements' cohesive energies, without zero-point or spin–orbit terms. In r²SCAN those are a mean of 0.36 eV (6%) off, and the differences between elements 0.51 eV (25%), of which 94% have the right sign. The three thresholds meet the marks that were set beforehand, and those differences miss theirs, of 20%. Neither check has a surface of this sort, so it's unchecked.", "slab": "Hf₃₂O₅₂S₁₂, over 106 Å². The slab was cut from the bulk crystal, with 4 trilayers, of which the lowest is held. Its back is bare and relaxed. All that, and any count in its name, describes the surface as it was first made. A further search with nothing added, on learned potentials and then in DFT, found a rearranged form, which is the start here. Its energy against the first, in eV a cell, is -0.35 in r²SCAN+rVV10, -0.07 in RPBE and -0.15 in rev-vdW-DF2. Back bonds broken: 2 Hf–O. New ones: 2 Hf–O. A real surface needn't have this form. The modified layer is the lowest, in r²SCAN+rVV10 in our DFT code, of those that learned potentials proposed after 13,944 trial structures. A plasma leaves a layer that is less ordered, and often thicker. Its lattice is r²SCAN+rVV10's, from our DFT code. Its free atoms were relaxed in r²SCAN in VASP, to a largest force of 0.04 eV/Å.", "threshold_in_r²SCAN": {"eV": 9.83, "between_eV": [9.565, 10.09], "found": "as the middle of those two kicks, to within 2.7%", "the_S_leaves_just_above_it_as": "S", "ratio_to_the_frozen_removal_energy": 1.48}, "the_kicked_atoms": {"about": "In r²SCAN, before the kick. Bonds are judged by distance, up to 1.25 times the covalent radii's sum, but none is counted between a compound's cations, and only one for an H on a non-metal. Bader's charges scatter by about 0.1 e between like atoms.", "kicked_mass_Da": 32.1, "depth_of_the_S_under_the_highest_atom_Å": 1.84, "bonds_to_the_rest_Å": {"S–Hf": [2.51, 2.64, 2.65, 2.74, 3.34, 3.48]}, "in_the_way": "Going straight, a kicked S would pass 2.60 Å from S 89. They're 3.19 Å apart at rest, and their covalent radii sum to 2.10.", "Bader_charges_e": {"the_kicked_S": -1.16, "mean_of_the_atoms_that_hold_it": {"Hf": 2.4}}, "the_slab's_gap_on_these_k_points_eV": 2.19}, "frozen_removal_energy": {"about": "The energy to take the kicked atoms far away with every atom frozen, theirs and the slab's, as single points on the r²SCAN structure. The slab and the free atoms are each neutral, and each the lowest that a few starting spins led to. The other methods start from r²SCAN's electronic states, and only rVV10 has long-range dispersion. Nothing relaxes, so it's more than a desorption energy.", "eV": {"r²SCAN": 6.62, "r²SCAN+rVV10": 6.87, "PBEsol": 6.85, "RPBE": 5.63, "HSE06": 6.45}, "the_methods": "agree that it costs energy", "spread_eV": 1.24, "spread_%_of_r²SCAN's": 18.7, "moments_in_r²SCAN_μB": {"free S": 2, "the slab that is left": 0.0}}, "trials_in_r²SCAN": [{"kick_eV": 9.565, "outcome": "the S turned back", "after_fs": 140, "steps_calculated": 68, "highest_rise_Å": 3.73, "gained_by_changes_of_spin_state_eV": 0.02, "drift_of_the_total_energy_%_of_the_kick": 0.4}, {"kick_eV": 10.09, "outcome": "S leaves", "after_fs": 214, "steps_calculated": 94, "highest_rise_Å": 5.45, "kinetic_energy_along_the_normal_eV": 0.17, "binding_that_remains_eV": 0.06, "spare_eV": 0.11, "gained_by_changes_of_spin_state_eV": 0.03, "drift_of_the_total_energy_%_of_the_kick": 0.0}, {"kick_eV": 10.5, "outcome": "S leaves", "after_fs": 158, "steps_calculated": 78, "highest_rise_Å": 5.64, "kinetic_energy_along_the_normal_eV": 0.73, "binding_that_remains_eV": 0.06, "spare_eV": 0.67, "gained_by_changes_of_spin_state_eV": 0.02, "drift_of_the_total_energy_%_of_the_kick": -0.1}, {"kick_eV": 11.96, "outcome": "S leaves", "after_fs": 85, "steps_calculated": 60, "highest_rise_Å": 4.75, "kinetic_energy_along_the_normal_eV": 2.67, "binding_that_remains_eV": 0.16, "spare_eV": 2.5, "gained_by_changes_of_spin_state_eV": 0.03, "drift_of_the_total_energy_%_of_the_kick": 0.0}], "the_slowest_flight_that_left": {"about": "In r²SCAN, after the kick of 10.09 eV. The rise, the kinetic energy and the pull are along the normal, for the centre of mass of the kicked atoms with any ligands that hung on them, less any that have broken away. Their moment is that within the PAW spheres, which hold only part of it.", "columns": ["fs", "rise_Å", "kinetic_energy_eV", "the_cell's_potential_energy_eV", "pull_back_eV_per_Å", "moment_μB"], "rows": [[6.99, 0.54, 9.47, 0.6, 1.93, 0.0], [14.35, 1.08, 8.15, 1.81, 3.04, 0.0], [21.02, 1.52, 6.61, 3.09, 3.76, 0.0], [30.2, 2.05, 4.61, 4.63, 3.62, 0.0], [41.37, 2.58, 2.87, 5.99, 3.04, 0.0], [52.92, 3.0, 1.78, 7.09, 1.95, 0.43], [72.79, 3.55, 0.92, 7.65, 1.25, 0.62], [96.79, 4.03, 0.47, 7.79, 0.62, 0.85], [129.79, 4.51, 0.28, 7.81, 0.23, 0.98], [171.79, 5.01, 0.2, 8.01, 0.1, 1.06]], "hardest_pull_eV_per_Å": 3.84, "at_a_rise_of_Å": 1.7, "as_S_comes_clear": {"angle_from_the_normal_deg": 61, "kinetic_energy_of_its_sideways_motion_eV": 0.55, "kinetic_energy_of_the_slab_eV": 1.7, "largest_move_of_an_atom_of_the_slab_Å": 0.44}}, "least_energy_of_a_particle_that_could_give_the_kick": {"about": "By the kinematics of one elastic head-on collision, from the r²SCAN threshold. They hold only for one direct hit from behind the atom, as by an electron that has crossed a thin foil, and aren't thresholds for a plasma's ions.", "an_ion_eV": {"He": 24.9, "Ne": 10.4, "Ar": 9.95, "Kr": 12.3, "Xe": 15.6}, "an_electron_keV": 128.0}, "tests_of_the_method": {"The frozen removal energy in r²SCAN on a shifted 2×2 mesh": {"eV": 6.77, "difference_eV": 0.15, "difference_%": 2.3}}, "structure": {"about": "In Å, with atoms counted from 0.", "cell": [[10.179, 0.0, 0.0], [0.0, 10.368, 0.0], [0.0, 0.0, 24.6]], "symbols": ["O", "O", "O", "O", "O", "O", "O", "O", "Hf", "Hf", "Hf", "Hf", "Hf", "Hf", "Hf", "Hf", "O", "O", "O", "O", "O", "O", "O", "O", "O", "O", "O", "O", "O", "O", "O", "O", "Hf", "Hf", "Hf", "Hf", "Hf", "Hf", "Hf", "Hf", "O", "O", "O", "O", "O", "O", "O", "O", "O", "O", "O", "O", "O", "O", "O", "Hf", "Hf", "Hf", "Hf", "Hf", "Hf", "Hf", "O", "O", "O", "O", "O", "O", "Hf", "Hf", "Hf", "Hf", "O", "O", "S", "S", "S", "O", "Hf", "O", "O", "O", "Hf", "Hf", "O", "S", "S", "S", "S", "S", "S", "S", "Hf", "Hf", "S", "S"], "positions": [[4.043, 3.686, 2.0], [4.043, 8.87, 2.0], [9.132, 3.686, 2.0], [9.132, 8.87, 2.0], [1.29, 1.035, 2.263], [1.29, 6.219, 2.263], [6.38, 1.035, 2.263], [6.38, 6.219, 2.263], [2.806, 4.949, 2.895], [2.806, 10.134, 2.895], [7.896, 4.949, 2.895], [7.896, 10.134, 2.895], [0.106, 2.399, 3.099], [0.106, 7.583, 3.099], [5.196, 2.399, 3.099], [5.196, 7.583, 3.099], [1.55, 3.67, 3.667], [1.55, 8.854, 3.667], [6.64, 3.67, 3.667], [6.64, 8.854, 3.667], [3.633, 1.3, 3.998], [3.633, 6.484, 3.998], [8.723, 1.3, 3.998], [8.723, 6.484, 3.998], [3.913, 3.975, 4.595], [3.915, 9.16, 4.583], [9.005, 3.976, 4.583], [9.002, 9.159, 4.595], [0.893, 1.571, 4.965], [0.891, 6.761, 4.966], [5.981, 1.577, 4.966], [5.983, 6.755, 4.965], [2.463, 2.801, 5.458], [2.454, 8.008, 5.467], [7.543, 2.823, 5.467], [7.553, 7.985, 5.458], [4.769, 0.224, 5.807], [4.755, 5.422, 5.822], [9.844, 0.238, 5.822], [9.858, 5.408, 5.807], [1.172, 4.084, 6.363], [1.181, 9.306, 6.365], [6.271, 4.122, 6.366], [6.261, 9.269, 6.363], [3.242, 1.305, 6.684], [3.247, 6.532, 6.691], [8.336, 1.348, 6.691], [8.331, 6.49, 6.684], [3.545, 3.854, 7.175], [3.566, 9.048, 7.152], [8.656, 3.864, 7.152], [8.635, 9.039, 7.175], [0.53, 1.069, 7.623], [0.549, 6.253, 7.612], [5.638, 1.069, 7.612], [1.954, 4.843, 8.177], [2.099, 10.181, 8.123], [7.044, 10.027, 8.177], [4.388, 2.43, 8.391], [4.289, 7.537, 8.395], [9.378, 2.353, 8.395], [9.478, 7.615, 8.391], [0.522, 3.825, 9.131], [0.742, 8.957, 9.11], [8.045, 1.078, 9.3], [3.146, 3.773, 9.807], [3.139, 8.973, 9.746], [8.236, 8.957, 9.807], [2.895, 2.217, 11.192], [1.47, 8.642, 11.05], [3.356, 5.413, 11.163], [8.446, 0.229, 11.163], [2.919, 1.314, 9.249], [2.956, 6.262, 9.3], [10.572, 1.498, 10.705], [3.053, 7.458, 12.536], [2.785, 0.061, 12.413], [5.62, 6.253, 7.623], [7.188, 4.997, 8.123], [5.831, 3.773, 9.11], [5.611, 9.009, 9.131], [8.009, 6.498, 9.249], [6.559, 3.457, 11.05], [9.731, 3.955, 11.144], [8.228, 3.788, 9.746], [10.409, 6.485, 10.709], [4.629, 3.811, 12.551], [11.801, 4.071, 12.499], [7.874, 5.245, 12.413], [9.718, -1.373, 12.551], [8.142, 2.273, 12.536], [5.319, 1.3, 10.709], [7.984, 7.402, 11.192], [4.641, -1.229, 11.144], [6.712, -1.113, 12.499], [5.482, 6.682, 10.705]], "held_atoms": [0, 1, 2, 3, 4, 5, 6, 7, 8, 9, 10, 11, 12, 13, 14, 15, 16, 17, 18, 19, 20, 21, 22, 23], "kicked_atoms": [85], "direction_of_the_kick": [0, 0, 1], "moves_of_over_0.2_Å_by_the_end_of_the_trial_at_10.09_eV": {"O 53": [-0.03, 0.02, 0.23], "Hf 61": [-0.06, 0.14, 0.16], "O 62": [0.0, 0.0, 0.21], "O 64": [0.17, -0.11, -0.07], "Hf 69": [0.22, 0.06, 0.09], "S 74": [0.01, -0.13, 0.16], "S 75": [-0.12, -0.19, 0.04], "S 76": [0.31, 0.02, -0.02], "O 81": [0.34, -0.17, 0.14], "Hf 83": [-0.12, -0.17, 0.11], "S 85": [-2.99, -0.25, 5.45], "S 86": [-0.09, -0.23, 0.06], "S 88": [0.4, 0.11, 0.13], "S 91": [0.21, -0.14, -0.24], "Hf 93": [0.22, -0.04, -0.03], "S 94": [0.21, -0.05, 0.16], "S 95": [0.2, -0.14, 0.18]}}, "run_times": ["r²SCAN relaxation in VASP (96 atoms): 612 s on 16 vCPUs (AMD EPYC).", "single point in VASP (r²SCAN), 7 runs (95 to 96 atoms): 131 to 1,080 s each on 16 vCPUs (AMD EPYC, Intel Xeon).", "single points of a free atom or molecule in VASP, in several spin states (r²SCAN) (1 atoms): 117 s on 16 vCPUs (AMD EPYC).", "a leg of a r²SCAN trajectory in VASP, 13 runs (96 atoms): 770 to 5,780 s each on 16 vCPUs (AMD EPYC, Intel Xeon).", "single points in VASP (r²SCAN, r²SCAN+rVV10, PBEsol, RPBE), 2 runs (95 to 96 atoms): 297 to 444 s each on 16 vCPUs (Intel Xeon).", "single points of a free atom or molecule in VASP, in several spin states (r²SCAN, r²SCAN+rVV10, PBEsol, RPBE) (1 atoms): 101 s on 16 vCPUs (AMD EPYC).", "r²SCAN single point in VASP, with Bader's charges by critic2 (96 atoms): 207 s on 16 vCPUs (AMD EPYC).", "single points in VASP (r²SCAN, HSE06), 2 runs (95 to 96 atoms): 717 to 1,187 s each on 16 vCPUs (AMD EPYC, Intel Xeon).", "single points of a free atom or molecule in VASP, in several spin states (r²SCAN, HSE06) (1 atoms): 87 s on 16 vCPUs (AMD EPYC)."]}